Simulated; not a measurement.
{"formula": "Rb2LiCuCl6", "space_group": "Fm-3m", "property": "magnetic ground state among collinear orders", "method": {"name": "r²SCAN", "program": "dft", "known_error": "On insulators without a U in our tests, it told rightly whether a magnet has a net moment or is an antiferromagnet in 124 of 135, missed measured ordered moments by 0.4 μB on average, and gave an order to 9 of 22 that really have none. Its competing phases and elements may have used any of our builds. Put on one zero, their energies agreed within 0.13 meV per atom in nine of ten, but about one magnetic run in fifty ended in another state."}, "notes": ["The moments are spins alone, and a site's is that within a sphere whose radius is about 0.4 of its atom's shortest bond."], "caution": "Some of these results are doubtful; see the notes after them.", "structure": {"cell": {"a": 9.87}, "sites": [["Rb", "8c", 0.25, 0.25, 0.25], ["Li", "4a", 0, 0, 0], ["Cu", "4b", 0.5, 0.5, 0.5], ["Cl", "24e", 0.2609, 0, 0]], "relaxed_in": "r²SCAN", "starting_structure": "a calculated one from the Alexandria database"}, "values": {"magnetic_order": "antiferromagnetic", "kind_of_order_is_decided_in_this_method": true, "net_moment_μB_per_formula_unit": 0.0, "site_moments_μB": {"Cu": [0.81, -0.81], "Cl": [0.13, -0.13]}, "list_of_orders": [{"order": "the ground state's order (spins opposed in 2/3 of the Cu–Cu pairs at 6.98 Å)", "energy_meV_per_magnetic_atom": -35}, {"order": "spins opposed in half of the Cu–Cu pairs at 6.98 Å", "energy_meV_per_magnetic_atom": -27}, {"order": "parallel spins", "energy_meV_per_magnetic_atom": 0}, {"order": "no moments", "energy_meV_per_magnetic_atom": 321}]}, "ground_state": {"method": "r²SCAN", "program": "dft", "energy_above_hull_meV_per_atom": 30}, "notes_on_the_results": {"notes": ["By their coarse meshes of k-points, the list's energies can be several meV off.", "Spins are opposed in 2/3 of the Cu–Cu pairs at 6.98 Å and in none at 9.87 Å. The spins form alternating (100) layers, 4.9 Å apart. With its spins parallel, the net moment is 2.00 μB per formula unit, which counts the spin outside the spheres too.", "This is the lowest state found from four collinear starts. The list's distances and energies, per Cu, are from rougher runs with fewer k-points, on the structure relaxed from parallel spins. With the full k-points, and relaxed only where that promised a gain, this state lies 35 meV per Cu below parallel spins. Relaxing this order promised next to no gain, so its structure is the one to which the parallel start relaxed. In the list, the state at +321 is a metal.", "Without a U, the gap in r²SCAN of a compound with moments on an open d shell can be several times too narrow."]}}